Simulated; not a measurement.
{"step": "CCHCHCHCCH2CH2CO* → CCHCHCHCCHCH2CO* + H*", "face": "Rh(211)", "about": "Part of a network of reactions for the thermal atomic layer deposition of Rh on itself. The slab was cut from the crystal at rev-vdW-DF2's lattice (a = 3.811 Å), and is 8.4 Å thick, with its lowest 50% of atoms held. It has (111) terraces three atoms wide, between (100) steps. In rev-vdW-DF2's tests of this slab with Cl, CO and an adatom, a finer k-mesh than the energies' moved an energy of adsorption by up to 0.02 eV (1.3%), a wider cell (where the site was the same) by 0.006 eV (0.4%), and more held layers by 0.03 eV (1.7%), where the percentages are of those energies' mean size. The clean slab has no moment in rev-vdW-DF2, but r²SCAN+rVV10 has a magnetic state that is 2 meV an atom lower, which isn't used.", "method": "Plane-wave PAW DFT in our DFT code. rev-vdW-DF2 made the structures and vibrations, from starts that learned potentials proposed, and r²SCAN+rVV10, optB88-vdW and RPBE are single points on those structures. optB88-vdW is close kin to rev-vdW-DF2, so their agreement shows little, and RPBE has no dispersion, so it binds large fragments too weakly. A star marks what is adsorbed. Each fragment is alone in its cell on a clean face, where a film that grows is crowded and rough. Energies are electronic, with no zero-point energy unless they say so. The slab is Rh72, with its lowest 36 atoms held, in a cell of 1.07 nm² by 25 Å, with a dipole correction. Its k-mesh is 2×2 shifted for structures and 3×3 for energies, which are extrapolated from a Gaussian smearing of 0.2 eV. Each energy had a search for lower electronic states. rev-vdW-DF2's also tested for a magnet, and the other methods have spin only where it found one. Wavenumbers are with the slab held still, so by the reduced mass the stretch of a bond to one of its atoms is too low, by up to about half where that atom is much the lighter. Reactants and products are each at their lowest found, and apart, from runs that aren't among those timed here. Atoms count as bonded within 1.22 times the sum of their covalent radii plus 0.1 Å, and hollows of different stacking aren't told apart.", "search": "The learned potential PET-MAD began 18 scans and 40 guesses with the bonds half made, and refined the lowest, which it also tried at 24 other places. Another learned potential climbed from 32 copies of the lowest tops. DFT tried 3 of the lowest paths, and a lower one may exist. Moves between sites and conformers are taken to be faster than the step. One calculator jumped between all these structures, which is the likely cause of any warning on its trajectory's energy.", "known_errors": ["Against 15 barriers of small molecules on Ru, Rh, Ir and NiAl, derived from measurements (three are those of functionals that match molecular beams, one of them RPBE), the mean absolute error was 0.41 eV (46% of the mean size) in rev-vdW-DF2, 0.50 (55%) in r²SCAN+rVV10, 0.35 (39%) in optB88-vdW and 0.16 (18%) in RPBE. On average rev-vdW-DF2 put the 7 from the gas 0.56 eV (77%) too low, the 5 splittings on the surface 0.29 eV (31%) too low and the 3 recombinations 0.28 eV (22%) too high. In rev-vdW-DF2, 29 differences between them of over 0.2 eV (0.87 on average) were 58% off, and 86% had the right sign. So rev-vdW-DF2 missed our pass mark (0.2 eV and 25%, with differences under 50% off and 85% right in sign). RPBE met it. Trends between faces are barely tested. No measured case had a halogen, a precursor or a large ligand, or was on Mo or a silicide.", "A random 162 steps were searched again on PET-MAD alone, about three times as hard and from another seed. In rev-vdW-DF2 its top was over 0.1 eV lower (about 14% of a typical barrier) in 24, and that much higher in 11. Only 10 of the lower ones were converged saddles that lead to the products, and those were at most 0.5 eV lower.", "As a test of the program alone, VASP made r²SCAN+rVV10 single points on the same structures for 1099 steps of smaller fragments without spin. Its barriers differed from our DFT code's by a mean 0.004 eV (0.6% of their mean size), and by at most 0.03."], "outcome": "The top is a saddle that was converged on DFT's forces, with a negative curvature along its mode. DFT relaxations from its two sides gave the structures before and after it. Those could stop at 0.05 eV/Å, so either may be a shelf and no true minimum.", "top_above_the_reactants_eV": {"rev-vdW-DF2": 0.43, "r²SCAN+rVV10": 0.38, "optB88-vdW": 0.56, "RPBE": 0.88, "range": "0.50 eV, 89% of their mean size (0.18 eV without RPBE)"}, "reaction_energy_eV": {"rev-vdW-DF2": -0.44, "r²SCAN+rVV10": -0.51, "optB88-vdW": -0.37, "RPBE": 0.0, "range": "0.51 eV, 155% of their mean size (0.14 eV without RPBE)", "signs": "too near zero to tell"}, "rates": {"about": "By transition-state theory, at kT/h over the highest in free energy of the top and the two sides, with no tunnelling, diffusion or count of equivalent paths. Where two fragments meet, a constant is per site, and is to be multiplied by both coverages. The adsorbate's atoms vibrate harmonically on a rigid slab, with imaginary modes and those under 50 cm⁻¹ raised to that, which understates the entropy of what is loosely bound.", "°C": [200, 300, 400], "forward": {"rev-vdW-DF2_zero_point_change_to_the_top_eV": -0.16, "rev-vdW-DF2_prefactor_over_the_top_at_300_°C_per_s": "1.7e+12", "log10_rate_constant_per_s": {"rev-vdW-DF2": [9.3, 9.9, 10.3], "r²SCAN+rVV10": [9.8, 10.3, 10.6], "optB88-vdW": [7.9, 8.7, 9.3], "RPBE": [4.5, 5.9, 6.9], "range": [5.3, 4.4, 3.7], "range_without_RPBE": [1.9, 1.6, 1.3]}}, "backward": {"rev-vdW-DF2_zero_point_change_to_the_top_eV": -0.02, "rev-vdW-DF2_prefactor_over_the_top_at_300_°C_per_s": "1.1e+13", "log10_rate_constant_per_s": {"rev-vdW-DF2": [3.9, 5.6, 6.7], "r²SCAN+rVV10": [3.7, 5.4, 6.5], "optB88-vdW": [3.3, 5.0, 6.2], "RPBE": [3.8, 5.4, 6.6], "range": [0.6, 0.6, 0.5], "range_without_RPBE": [0.6, 0.6, 0.5]}}}, "in_rev-vdW-DF2": {"apart": {"CCHCHCHCCH2CH2CO*": "C to 4 Rh; C to 1 Rh (×4); C to 2 Rh; O to 1 Rh", "CCHCHCHCCHCH2CO*": "C to 3 Rh; C to 1 Rh (×4); C to 2 Rh (×2); O to 1 Rh", "H*": "H to 2 Rh"}, "along_the_path": {"before": {"eV_against_the_top_on_the_structures_mesh": -0.39, "parting_C9–H10_Å": 1.14, "bonded": "C to 3 Rh; C to 1 Rh (×3); C to 2 Rh (×2); H to 1 Rh; O to 1 Rh"}, "top": {"eV_against_the_top_on_the_structures_mesh": 0.0, "parting_C9–H10_Å": 1.55, "bonded": "C to 3 Rh; C to 1 Rh (×4); C to 2 Rh (×2); H to 1 Rh; O to 1 Rh"}, "after": {"eV_against_the_top_on_the_structures_mesh": -0.56, "parting_C9–H10_Å": 2.56, "bonded": "C to 3 Rh; C to 1 Rh (×4); C to 2 Rh (×2); H to 3 Rh; O to 1 Rh"}}, "at_the_top": {"bonds_to_the_slab_Å": {"C1–Rh(s)": [1.98, 2.0, 2.04], "C2–Rh(s)": [2.29], "C4–Rh(s)": [2.13], "C6–Rh(s)": [2.26], "C8–Rh(s)": [2.06, 2.11], "C9–Rh(s)": [2.21], "H10–Rh(s)": [1.61], "C15–Rh(s)": [2.06, 2.11], "O16–Rh(s)": [2.11]}, "own_bonds_Å": {"C1–C2": 1.44, "C2–C4": 1.45, "C4–C6": 1.46, "C6–C8": 1.48, "C8–C9": 1.51, "C9–C12": 1.53, "C12–C15": 1.52, "C15–O16": 1.29}, "bader_charge_e": -0.99, "bader_charges_e": {"C1": -0.31, "C2": -0.09, "C4": -0.08, "C6": -0.09, "C8": -0.17, "C9": -0.07, "C12": 0.05, "C15": 0.55, "O16": -1.01}, "work_function_eV": {"clean": 5.15, "with_it": 4.46}, "d_band_centre_of_the_bonded_atoms_when_clean_eV": -1.76, "largest_move_of_a_slab_atom_Å": 0.27, "wavenumbers_cm-1": "825i 137 160 176 211 269 286 297 331 359 377 378 399 430 453 490 503 536 587 650 712 757 784 850 869 903 917 961 1016 1034 1109 1130 1139 1191 1225 1251 1304 1305 1345 1373 1385 1945 2887 2906 2925 2946 2948 3021", "structure_Å": "C1 0.00 0.00 0.08; C2 -0.31 -0.83 1.21; H3 -1.06 -0.45 1.92; C4 0.43 -1.98 1.70; H5 0.02 -2.37 2.64; C6 1.73 -2.56 1.38; H7 2.08 -3.17 2.23; C8 2.86 -2.04 0.59; C9 4.18 -2.21 1.31; H10 5.60 -2.60 0.84; H11 4.23 -3.17 1.85; C12 4.36 -1.00 2.22; H13 3.60 -1.01 3.02; H14 5.35 -0.95 2.69; C15 4.15 0.24 1.35; O16 3.86 1.38 1.87; Rh(s) -1.35 0.69 -1.29; Rh(s) 0.75 -1.02 -1.44; Rh(s) 1.08 1.55 -0.58; Rh(s) -0.69 -2.76 0.07; Rh(s) 1.44 -4.38 0.06; Rh(s) 2.86 -2.71 -1.36; Rh(s) 3.15 -0.23 -0.46; Rh(s) 5.29 -1.92 -0.59; Rh(s) 5.65 0.67 0.01; Rh(s) 3.48 2.40 0.06"}}, "run_times": ["a search for a fragment's poses with the learned potential PET-MAD (88 atoms): 846 s on 16 vCPUs (AMD EPYC).", "a search for a step's saddles with the learned potential PET-MAD (88 atoms): 1,204 s on 16 vCPUs (Intel Xeon).", "rev-vdW-DF2 search for a saddle and its ends in our DFT code, with the learned potential PET-MAD choosing the steps (88 atoms): 711 s on 16 vCPUs (AMD EPYC).", "rev-vdW-DF2 relaxation of a slab in our DFT code (72 atoms): 34 s on 16 vCPUs (AMD EPYC).", "rev-vdW-DF2 single point on a slab in our DFT code, with a search for lower electronic states, 3 runs (72 to 88 atoms): 25 to 1,236 s each on 16 vCPUs (AMD EPYC, Intel Xeon).", "r²SCAN+rVV10 single point on a slab in our DFT code, with a search for lower electronic states, 2 runs (72 to 88 atoms): 122 to 177 s each on 16 vCPUs (AMD EPYC).", "optB88-vdW single point on a slab in our DFT code, with a search for lower electronic states, 2 runs (72 to 88 atoms): 38 to 142 s each on 16 vCPUs (AMD EPYC, Intel Xeon).", "RPBE single point on a slab in our DFT code, with a search for lower electronic states, 2 runs (72 to 88 atoms): 29 to 52 s each on 16 vCPUs (AMD EPYC).", "searches for saddles and their ends with a learned potential, and not DFT (88 atoms): 17 s on one shared H100.", "rev-vdW-DF2 force constants of an adsorbate by finite differences in our DFT code, 3 runs (88 atoms): 513 to 2,224 s each on 16 vCPUs (AMD EPYC, Intel Xeon)."]}